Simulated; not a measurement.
{"formula": "KBiTe2", "space_group": "R-3m", "property": "effective masses", "method": {"name": "r²SCAN+rVV10 without spin–orbit coupling or phonons, as the bare bands' conductivity masses, averaged over each edge's carriers at 300 K", "program": "The DFT code and BoltzTraP2 26.3.1", "known_error": "In our tests on two lead chalcogenides, of whose gaps spin–orbit coupling takes much, masses without it were about four times the measured ones or more."}, "notes": ["A carrier's mass is the harmonic mean over directions.", "The distance to the next band is the least at one k-point, among the states within 0.1 eV of the edge.", "Coordinates of k are in the reciprocal axes of the conventional cell.", "The remaining notes are on the crystal's structure and ground state.", "Without spin–orbit coupling, the gap in r²SCAN+rVV10 of a compound of Pb, Bi or Po can be far wider than the real one, as it is in PbTe and Bi₂Te₃.", "With spin–orbit coupling a gap in r²SCAN+rVV10 is usually too narrow, so it needn't be nearer the real one than the gap without."], "caution": "Some of these results are doubtful; see the notes after them.", "values": {"electron_mass_mₑ": 0.19, "electron_masses_by_direction_mₑ": {"in the ab plane": 0.13, "along c": 1.4}, "electron_density_of_states_mass_mₑ": 0.27, "effective_density_of_conduction_states_at_300_K_per_cm3": 3.6e+18, "conduction_bottom_at": "zone-boundary point k = (0, 0, 1.5)", "distance_to_the_next_conduction_band_eV": 0.7, "hole_mass_mₑ": 1.3, "hole_masses_by_direction_mₑ": {"in the ab plane": 0.92, "along c": 15}, "hole_density_of_states_mass_mₑ": 8.2, "effective_density_of_valence_states_at_300_K_per_cm3": 5.9e+20, "valence_top_at": "near k = (0.1, 0.1, 0.03)", "distance_to_the_next_valence_band_eV": 0.07}, "structure": {"cell": {"a": 4.53, "c": 24.556}, "sites": [["K", "3a", 0, 0, 0], ["Bi", "3b", 0, 0, 0.5], ["Te", "6c", 0, 0, 0.2385]], "relaxed_in": "r²SCAN+rVV10", "starting_structure": "a calculated one, made by putting other elements into a structure from the Materials Project or the Crystallography Open Database and relaxing it with the learned potential PET-OMat"}, "ground_state": {"method": "r²SCAN+rVV10", "program": "dft", "energy_above_hull_meV_per_atom": 0, "magnetic_order": "none"}, "notes_on_the_results": {"notes": ["Spin–orbit coupling, which is left out, takes much of HSE06's gap, so the real masses may be far from these, and even several times lighter."]}, "run_times": {"this_property": ["r²SCAN+rVV10 single point with band energies, 5 runs (4 atoms, 64 k-points): from 5 s (bands at 1 k-point) to 22 s (bands at 261 k-points) on 4 vCPUs, summing to 64 s.", "r²SCAN+rVV10 single point with band energies, 2 runs (4 atoms, 64 k-points, bands at 320 k-points): 12 to 13 s each on 16 vCPUs (Intel Xeon).", "BoltzTraP2, band interpolation and Boltzmann transport (4 atoms, 4 bands, 808 irreducible k-points): 47 s on 4 vCPUs (AMD EPYC).", "Together these used 14 vCPU-minutes."]}}